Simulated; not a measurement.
{"formula": "Nb2CrFe", "space_group": "Fm-3m", "property": "optical response and colour of a metal", "method": {"name": "r²SCAN", "program": "dft", "known_error": "In our tests on 21 metals, its reflectance near 633 nm missed the measured one by 4 percentage points in the median, but by 19 to 28 in copper, TiN and AuAl₂, and in an earlier test by 38 in VN."}, "notes": ["The spectrum is that of independent particles, without local fields or spin–orbit coupling. The free electrons' damping isn't calculated, but taken as 0.1 eV. The transitions between bands are smeared by 0.1 eV, and their lifetimes, which would smooth peaks and dips, are left out.", "A reflectance is a flat surface's at normal incidence, and the colour is that of its mirror reflection in daylight. They and ε are means over polarisations. The film is free-standing and has that mean ε, and the sunlight is AM1.5G. The sphere is far smaller than the wavelength, and a value for a range is a mean over photon energy.", "These are the figures of the magnetic order that is given, and can change much with that order. The plasma energy and colour can be far off if the moments are false. Its magnetic order, with its orbitals, has less symmetry than the structure, and so adds to any difference between polarisations. Domains, or warmth, would average that part out.", "The lowest plasmon is taken as the first energy at which ε₁ rises through zero with an ε₂ under 2, or under 5 if that zero is sharp. The strongest peak of energy loss can lie far higher. Over 8 eV ε₁ often grazes zero, so the plasmon can be many eV wide, and another zero could have counted. Its energy hasn't been tested against measurement.", "The remaining notes are on the crystal's structure and ground state.", "r²SCAN puts the magnetic metals Cr, Fe and Co too low in energy beside many of their compounds, so one that has been made can seem unstable, most of all where that element is among its competing phases.", "r²SCAN can give a metal moments that are too large, or that the real one lacks, and can choose the wrong order."], "structure": {"cell": {"a": 6.141}, "sites": [["Nb", "8c", 0.25, 0.25, 0.25], ["Cr", "4a", 0, 0, 0], ["Fe", "4b", 0.5, 0.5, 0.5]], "relaxed_in": "r²SCAN", "starting_structure": "a calculated one from the Alexandria database"}, "values": {"unscreened_plasma_energy_of_free_electrons_eV": 3.91, "lowest_plasmon_eV": 11.23, "interband_onset_eV": null, "reflectance_percent": {"450 nm": 61, "550 nm": 65, "633 nm": 68, "650 nm": 69}, "permittivity_at_633_nm": {"ε1": -7.6, "ε2": 44}, "interband_ε2": {"0.5 eV": 64, "0.75 eV": 61, "1 eV": 61, "1.25 eV": 48, "1.5 eV": 45, "2 eV": 41, "3 eV": 23, "5 eV": 16}, "plasmonic_quality_−ε1/ε2_at_633_nm": 0.17, "colour_CIELAB": {"L*": 84, "a*": 2, "b*": 4, "C*": 5}, "sunlight_absorbed_by_an_opaque_piece_percent": 35, "daylight_through_a_10_nm_film_percent": 12, "absorption_of_a_small_sphere_in_water_um2_per_um3": {"400 to 700 nm": 9.0, "700 to 1350 nm": 2.7}, "mean_interband_ε2_from_800_to_2500_nm": 55}, "ground_state": {"method": "r²SCAN", "program": "dft", "energy_above_hull_meV_per_atom": 132, "magnetic_order": "antiferromagnetic"}, "notes_on_the_results": {"notes": ["The mean ε₁ first rises through zero at 0.51 eV, but with an ε₂ of 75 that is too damped to count as a plasmon. The lowest zero that is sharp, or has little loss, is the plasmon at 11.23 eV.", "The mean ε₂ of the transitions between bands is already over 1 at 0.3 eV, the lowest energy that is looked at, so no onset is given. A clear window, in which it stays under 1 just above the plasmon, is looked for only where the plasmon lies under 5 eV.", "The absorption of a small sphere of it in water has no strong, clear peak between 0.5 and 5 eV, but rises to 27 μm² per μm³ by 5 eV. The sphere's plasmon needs ε₁ near −3.5 and a small ε₂."]}, "run_times": {"this_property": ["r²SCAN single point with independent-particle optics (8 atoms, 768 k-points, 384-point k-mesh for the optics, 135 bands, k·p interpolation between the k-points, spin-polarised): 3.5 min on 4 vCPUs (AMD EPYC)."]}}